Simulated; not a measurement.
{"formula": "CuZn7", "space_group": "P-6m2", "property": "electric field gradients and quadrupole couplings", "method": {"name": "r²SCAN", "program": "dft", "known_error": "In our tests on 74 crystals, 83 quadrupole couplings of various elements lay typically 10% from the measured ones, and within 25% four times in five, though small ones can be far off."}, "notes": ["The gradients are for atoms at rest. Vzz is the tensor's principal value of largest size. A coupling is the size of eQVzz/h, for the isotope's tabulated quadrupole moment Q (Stone, IAEA, INDC(NDS)-0833, 2021). A site's number counts its element's sites in the structure's order."], "caution": "Some of these results are doubtful; see the notes after them.", "values": {"sites": {"Cu": {"Vzz_1e21_V_per_m2": -0.52, "asymmetry": 0.0, "Vzz_axis": "along c", "isotope": "63Cu", "quadrupole_coupling_size_MHz": 2.76, "highest_NQR_line_MHz": 1.38}, "Zn1": {"Vzz_1e21_V_per_m2": -1.16, "asymmetry": 0.0, "isotope": "67Zn", "quadrupole_coupling_size_MHz": 3.42, "highest_NQR_line_MHz": 1.03}, "Zn2": {"Vzz_1e21_V_per_m2": 0.93, "asymmetry": 0.01, "isotope": "67Zn", "quadrupole_coupling_size_MHz": 2.74, "highest_NQR_line_MHz": 0.822}, "Zn3": {"Vzz_1e21_V_per_m2": -1.66, "asymmetry": 0.79, "isotope": "67Zn", "quadrupole_coupling_size_MHz": 4.91, "highest_NQR_line_MHz": 1.34}}}, "structure": {"cell": {"a": 5.458, "c": 4.205}, "sites": [["Cu", "1a", 0, 0, 0], ["Zn", "1d", "1/3", "2/3", 0.5], ["Zn", "3j", 0.5004, 0.4996, 0], ["Zn", "3k", 0.8371, 0.1629, 0.5]], "relaxed_in": "r²SCAN", "starting_structure": "a calculated one from the Alexandria database"}, "ground_state": {"method": "r²SCAN", "program": "dft", "energy_above_hull_meV_per_atom": 2, "magnetic_order": "none"}, "notes_on_the_results": {"notes": ["By Löwdin's projections, Cu's d orbitals hold 9.82 electrons, and dxy + dx²−y² − (dxz + dyz)/2 − dz² is +0.01, with z along the axis of Vzz. These counts move charge from anions to cations, so they compare only between sites with like neighbours, and to about 0.03 electron. A positive imbalance makes Vzz more positive, but uneven p orbitals, which aren't counted, often outweigh it.", "At Zn1, Zn2 and Zn3, a coarser mesh of k-points may change the gradient by up to a quarter, or by 0.04 × 10²¹ V/m² where it is small."]}, "run_times": {"this_property": ["r²SCAN single point with electric field gradients (8 atoms, 4,500 k-points): 22 s on 16 vCPUs (AMD EPYC).", "r²SCAN single point with electric field gradients (8 atoms, 2,160 k-points): 47 s on 4 vCPUs (AMD EPYC).", "r²SCAN single point (8 atoms, 972 k-points): 32 s on 4 vCPUs (AMD EPYC).", "Together these used 11 vCPU-minutes."]}}